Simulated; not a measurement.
{"what": "The passage of one Ta atom through monolayer 1H-MoS₂ with a 21.8° tilt boundary of pentagons and heptagons, with Mo–Mo bonds.", "series": ["Metals through monolayer 1H-MoS₂ with a 21.8° tilt boundary of pentagons and heptagons, with Mo–Mo bonds (the metal changes)", "Ta through openings in monolayer 1H-MoS₂ (the opening changes)"], "method": "Plane-wave PAW DFT in our DFT code, with a smooth cutoff about 450 eV, Gaussian smearing of 0.01 eV, a dipole correction and a search for lower electronic states at each minimum and top. Structures, and every value that names no other method, are from r²SCAN+rVV10 on Γ alone, at its own lattice constant. The values of HSE06+rVV10, rev-vdW-DF2, RPBE are single points at those structures, and not their own minima or saddles. HSE06's rVV10 has our DFT code's own fitted damping. RPBE has no dispersion. Each value under energies includes the change that r²SCAN+rVV10 gave on a Γ-centred 3×3 k-mesh. The periodic cell is neutral, with one guest, and the sheet free-standing, with no substrate, metal film or field. Energies are static, with no zero-point or thermal terms, and with collinear spin and no spin–orbit coupling.", "search": "The learned potential PET-MAD-S 1.6 proposed the structures: it dropped the atom on up to ten spots of each face (or of one, where they're alike) and put it at 16 random places in the sheet, all within 2.6 Å of the defect's middle, and relaxed 11 ways through, of which 1 had its minima relaxed in DFT. The minima and tops given here were then relaxed in r²SCAN+rVV10, with every atom free and the cell fixed, the tops by a climbing elastic band. The atom was also dropped into the widest channel in r²SCAN+rVV10 itself. The path is the lowest over all those hops, which may be joined through copies by symmetry. Hops that looked far lower than the highest weren't climbed. No path was tried on which the atom stays behind in place of one of the sheet's, so a lower route may exist.", "lab_check": "The barriers are unchecked, as we found no measured one for a metal's passage through a known opening. Against related measurements, mostly on supported sheets or bulk crystals, r²SCAN+rVV10 missed two of our marks. Taking a top under the free atom's energy plus 0.3 eV as passable, it gave 4 of 5 reported outcomes (3 of them inferred with DFT's help), but not the only one that was blocked, Au at bilayer silica. For K on graphene it gave a binding 46% (0.46 eV) stronger, and a height just over 7% lower, than those on graphite, against marks of 25% and 7%. It met our marks on 6 bond lengths in graphene's holes (1.2% off on average; 4 are EXAFS fits of N-doped carbon powders) and on adatoms' sites and magnetism (5 of 6 right, but not Co's site).", "known_errors": "The search can miss a lower path or minimum. A second one, with other random starts and twice the effort, moved 5 of 58 random cases' barriers by over 0.1 eV: one down by 0.4 eV (53%), and four up by 8 to 14%. Another learned potential led DFT to a barrier over 0.1 eV lower in 2 of 27 (by 4 to 5%), and to such a deeper minimum in 1 of 28 (by 7% of its binding). Cells about twice as large moved 10 barriers by 0.05 eV on average (1.5% of their mean, but 45% of the smallest), and their binding energies by up to 7%, though the cases that depend most on the k-mesh weren't among them. In 4 cases VASP, on the same structures, differed by up to 0.02 eV in the barrier (at most 8%) and up to 0.13 eV in the binding energy (29% of that one).", "definitions": "A minimum counts if the guest has pulled none of the sheet's atoms from its place and lies within 3.4 Å of the defect's axis, or else only where no other was found. A landing is the lowest such one that an atom dropped from that side relaxed into, which can lie within the sheet, or at which the proposed paths stopped at over 2.1 Å from the middle on that side, if the way from there has the same top. A barrier is the path's top over that landing, so it leaves out the energy to get away again afterwards. The binding energy is the free atom's and the empty sheet's, less that of the deepest minimum that counts, which needn't lie on the path. A height is over the sheet's middle plane, as that lies about the atom. The solid metal is bcc Ta.", "empty_sheet": {"cell": "Mo40S80", "unstrained_lattice_constant_A": 3.172, "faces_are_alike": true, "widest_straight_channel_radius_to_the_nuclei_A": 2.07, "cell_moment_muB": {"r²SCAN+rVV10": 0.0, "HSE06+rVV10": 0.0, "rev-vdW-DF2": 0.0, "RPBE": 0.0, "r²SCAN+rVV10 in VASP": 0.0}, "highest_filled_and_lowest_empty_level_from_the_upper_vacuum_eV": {"r²SCAN+rVV10": [-5.43, -5.31], "HSE06+rVV10": [-5.77, -5.17]}, "about": "The cell holds two opposed boundaries, 10.5 Å apart, and its sides were relaxed before the guest came. The second has the other element's like bonds, and the levels can be its."}, "free_atom_moment_muB": {"r²SCAN+rVV10": 3.0, "HSE06+rVV10": 3.0, "rev-vdW-DF2": 3.0, "RPBE": 3.0, "r²SCAN+rVV10 in VASP": 3.0}, "outcome": "In r²SCAN+rVV10 the opening holds the atom 4.6 eV more tightly than the perfect sheet does, so getting away costs more than passing.", "energies": {"barrier_from_above_eV": {"r²SCAN+rVV10": 0.97, "HSE06+rVV10": 0.81, "rev-vdW-DF2": 1.04, "RPBE": 1.09}, "binding_energy_eV": {"r²SCAN+rVV10": 7.68, "HSE06+rVV10": 8.37, "rev-vdW-DF2": 7.42, "RPBE": 6.33}, "top_over_the_free_atom_eV": {"r²SCAN+rVV10": -6.55, "HSE06+rVV10": -7.13, "rev-vdW-DF2": -6.36, "RPBE": -5.32}, "top_over_the_deepest_minimum_eV": {"r²SCAN+rVV10": 1.13, "HSE06+rVV10": 1.24, "rev-vdW-DF2": 1.06, "RPBE": 1.01}, "deepest_minimum_over_the_solid_metal_eV": {"r²SCAN+rVV10": 0.63}, "top_over_the_solid_metal_eV": {"r²SCAN+rVV10": 1.76}, "deepest_minimum_over_an_adatom_on_the_perfect_sheet_eV": {"r²SCAN+rVV10": -4.56, "HSE06+rVV10": -5.44, "rev-vdW-DF2": -4.25, "RPBE": -4.02}, "top_over_an_adatom_on_the_perfect_sheet_eV": {"r²SCAN+rVV10": -3.43, "HSE06+rVV10": -4.2, "rev-vdW-DF2": -3.19, "RPBE": -3.01}}, "agreement": {"barrier_from_above": "The 4 functionals span 0.28 eV (29% of r²SCAN+rVV10's value), and agree on the sign.", "binding_energy": "The 4 functionals span 2.04 eV (27% of r²SCAN+rVV10's value), and agree on the sign.", "top_over_the_free_atom": "The 4 functionals span 1.81 eV (28% of r²SCAN+rVV10's value), and agree on the sign."}, "rates": {"about": "log₁₀ of the passages a second of an atom at the upper landing, by Arrhenius's law with an assumed, and not calculated, attempt frequency of 10¹³ per second. It leaves out getting away on the far side, and the atom's leaving by easier ways.", "at_100_C": {"r²SCAN+rVV10": -0.1, "HSE06+rVV10": 2.1, "rev-vdW-DF2": -1.0, "RPBE": -1.7, "spread_in_decades": 3.8}, "at_400_C": {"r²SCAN+rVV10": 5.7, "HSE06+rVV10": 6.9, "rev-vdW-DF2": 5.2, "RPBE": 4.8, "spread_in_decades": 2.1}}, "landing_from_above": {"height_A": 1.65, "nearest_neighbours_A": {"S": [2.36, 2.5, 2.5], "Mo": [2.5, 2.5, 3.11, 3.11]}, "guest_hirshfeld_moment_muB": 0.0, "guest_bader_charge_e": 1.2, "largest_move_of_a_sheet_atom_A": 0.28, "cell_moment_muB": {"r²SCAN+rVV10": 1.0, "HSE06+rVV10": 1.0, "rev-vdW-DF2": 1.0, "RPBE": 1.0}, "highest_filled_and_lowest_empty_level_from_the_upper_vacuum_eV": {"r²SCAN+rVV10": [-5.37, -5.07], "HSE06+rVV10": [-5.69, -4.93]}}, "deepest_minimum": {"height_A": 0.0, "nearest_neighbours_A": {"S": [2.5, 2.5, 2.6, 2.6, 2.6, 2.6], "Mo": [2.57, 2.57, 2.62, 2.62]}, "guest_hirshfeld_moment_muB": 0.01, "guest_bader_charge_e": 1.51, "largest_move_of_a_sheet_atom_A": 0.4, "cell_moment_muB": {"r²SCAN+rVV10": 1.0, "HSE06+rVV10": 1.0, "rev-vdW-DF2": 1.0, "RPBE": 1.0}, "highest_filled_and_lowest_empty_level_from_the_upper_vacuum_eV": {"r²SCAN+rVV10": [-5.54, -5.3], "HSE06+rVV10": [-5.93, -5.22]}}, "top_of_the_path": {"height_A": 0.37, "nearest_neighbours_A": {"S": [2.4, 2.44, 2.55, 2.61, 2.8], "Mo": [2.57, 2.6, 2.68, 2.69]}, "guest_hirshfeld_moment_muB": 0.04, "guest_bader_charge_e": 1.48, "sheet_bonds_opened": ["Mo–S from 2.46 to 3.52 Å"], "largest_move_of_a_sheet_atom_A": 0.65, "cell_moment_muB": {"r²SCAN+rVV10": 1.0, "HSE06+rVV10": 1.0, "rev-vdW-DF2": 0.25, "RPBE": 0.39}, "highest_filled_and_lowest_empty_level_from_the_upper_vacuum_eV": {"r²SCAN+rVV10": [-5.56, -5.48], "HSE06+rVV10": [-5.95, -5.43]}, "energy_of_bending_the_sheet_alone_eV": 3.74}, "path": {"about": "From above to below, in r²SCAN+rVV10, without the finer mesh. Energies count from the landing from above, and the images' include the smearing's entropy.", "steps": [{"minimum_eV": 0.0, "height_A": 1.65, "nearest_neighbours_A": {"S": [2.36, 2.5, 2.5], "Mo": [2.5, 2.5, 3.11, 3.11]}}, {"hop": "climbed", "top_eV": 0.97, "images_height_A": [1.65, 1.32, 0.96, 0.37, 0.0], "images_eV": [0.0, 0.44, 0.04, 0.97, -0.16], "images_cell_moment_muB": [1.0, 1.0, 1.0, 1.0, 1.0], "its_dips_relaxed": [{"minimum_eV": -0.01, "height_A": 0.99, "nearest_neighbours_A": {"S": [2.3, 2.45, 2.51], "Mo": [2.53, 2.7, 2.77, 2.79]}}]}, {"minimum_eV": -0.16, "height_A": 0.0, "nearest_neighbours_A": {"S": [2.5, 2.5, 2.6, 2.6, 2.6, 2.6], "Mo": [2.57, 2.57, 2.62, 2.62]}}, {"hop": "a copy of another by symmetry", "top_eV": 0.97, "images_height_A": [-0.0, -0.37, -0.96, -1.32, -1.65], "images_eV": [-0.16, 0.97, 0.04, 0.44, 0.0], "images_cell_moment_muB": [1.0, 1.0, 1.0, 1.0, 1.0], "its_dips_relaxed": [{"minimum_eV": -0.01, "height_A": -0.99, "nearest_neighbours_A": {"S": [2.3, 2.45, 2.51], "Mo": [2.53, 2.7, 2.77, 2.79]}}]}, {"minimum_eV": 0.0, "height_A": -1.65, "nearest_neighbours_A": {"S": [2.36, 2.5, 2.5], "Mo": [2.5, 2.5, 3.11, 3.11]}}], "crosses_this_far_from_the_axis_A": 0.0}, "structures": {"about": "Cartesian positions in Å, from r²SCAN+rVV10, of the guest and of 24 of the sheet's atoms about its way.", "cell": [[16.932, 0.0, 0.0], [0.0, 20.971, 0.0], [0.0, 0.0, 17.0]], "empty": ["Mo 1.95 1.17 0.00", "S 0.56 2.29 1.57", "S 0.56 2.29 -1.57", "S -2.35 -3.32 1.53", "S -2.35 -3.32 -1.53", "Mo -1.20 -1.83 0.00", "S -4.81 1.44 1.61", "S -4.81 1.44 -1.61", "Mo -1.20 1.83 0.00", "S -2.35 3.32 1.53", "S -2.35 3.32 -1.53", "Mo -3.78 0.00 0.00", "S -1.87 0.00 1.51", "S -1.87 0.00 -1.51", "Mo 1.17 4.10 0.00", "S 3.65 1.44 1.61", "S 3.65 1.44 -1.61", "Mo 1.17 -4.10 0.00", "Mo 1.95 -1.17 0.00", "S 0.56 -2.29 1.58", "S 0.56 -2.29 -1.57", "S 3.65 -1.44 1.61", "S 3.65 -1.44 -1.61", "Mo 4.69 0.00 0.00"], "landing_from_above": ["Ta 0.55 0.00 1.73", "Mo 1.81 1.32 0.01", "S 0.50 2.50 1.75", "S 0.49 2.43 -1.56", "S -2.40 -3.44 1.60", "S -2.36 -3.37 -1.51", "Mo -1.20 -1.99 0.10", "S -4.80 1.45 1.65", "S -4.76 1.43 -1.56", "Mo -1.20 1.99 0.10", "S -2.40 3.44 1.60", "S -2.36 3.37 -1.51", "Mo -3.74 0.00 0.06", "S -1.80 0.00 1.64", "S -1.73 0.00 -1.33", "Mo 1.18 4.16 0.02", "S 3.58 1.48 1.61", "S 3.60 1.43 -1.60", "Mo 1.18 -4.16 0.02", "Mo 1.81 -1.32 0.01", "S 0.50 -2.50 1.75", "S 0.49 -2.43 -1.56", "S 3.58 -1.48 1.61", "S 3.60 -1.43 -1.60", "Mo 4.60 0.00 0.03"], "deepest_minimum": ["Ta -0.01 0.00 0.00", "Mo 2.32 1.18 0.00", "S 0.51 2.06 1.50", "S 0.51 2.05 -1.50", "S -2.50 -3.45 1.63", "S -2.50 -3.45 -1.62", "Mo -1.51 -2.08 0.00", "S -4.90 1.46 1.60", "S -4.90 1.46 -1.60", "Mo -1.51 2.08 0.00", "S -2.50 3.46 1.62", "S -2.50 3.45 -1.63", "Mo -3.90 0.00 0.00", "S -1.99 0.00 1.53", "S -1.99 0.00 -1.52", "Mo 1.19 3.99 0.00", "S 3.88 1.44 1.67", "S 3.88 1.44 -1.67", "Mo 1.19 -3.99 0.00", "Mo 2.32 -1.18 0.00", "S 0.51 -2.06 1.51", "S 0.51 -2.06 -1.50", "S 3.88 -1.44 1.68", "S 3.88 -1.44 -1.67", "Mo 4.92 0.00 0.00"], "top_of_the_path": ["Ta -0.21 0.04 0.47", "Mo 2.18 1.18 0.09", "S 0.53 2.22 1.70", "S 0.42 2.12 -1.28", "S -2.36 -3.50 1.47", "S -2.50 -3.53 -1.76", "Mo -1.28 -2.25 -0.19", "S -4.92 1.50 1.70", "S -4.81 1.48 -1.50", "Mo -1.54 2.22 0.21", "S -2.55 3.63 1.75", "S -2.52 3.49 -1.51", "Mo -3.81 0.05 0.14", "S -2.09 0.47 1.89", "S -1.85 -0.07 -1.33", "Mo 1.14 4.04 0.10", "S 3.81 1.42 1.71", "S 3.74 1.44 -1.61", "Mo 1.21 -4.11 -0.06", "Mo 2.12 -1.23 -0.02", "S 0.48 -2.16 1.55", "S 0.64 -2.37 -1.64", "S 3.75 -1.50 1.61", "S 3.77 -1.44 -1.67", "Mo 4.79 -0.02 0.01"]}, "run_times": ["relaxation with r²SCAN+rVV10 in our DFT code (3 atoms): 6 s on 8 vCPUs (AMD EPYC).", "starting structures, relaxed by the learned potential PET-MAD-S 1.6 (120 atoms): 82 s on 4 vCPUs (AMD EPYC).", "relaxation with r²SCAN+rVV10 in our DFT code (120 atoms): 46 s on 16 vCPUs (AMD EPYC).", "r²SCAN+rVV10 relaxations in our DFT code, with searches for lower electronic states, 9 runs (120 to 121 atoms): 256 to 1,903 s each on 16 vCPUs (AMD EPYC).", "a search for resting places and paths, by the learned potential PET-MAD-S 1.6 (121 atoms): 1,953 s on 8 vCPUs (AMD EPYC).", "r²SCAN+rVV10 climbing elastic band in our DFT code, with a search for lower electronic states at its top (121 atoms): 4,184 s on 16 vCPUs (AMD EPYC).", "single points in our DFT code, with searches for lower electronic states, by r²SCAN+rVV10, rev-vdW-DF2, RPBE, 5 runs (1 to 121 atoms): 84 to 2,027 s each on 16 vCPUs (AMD EPYC).", "HSE06+rVV10 single point in our DFT code, started from r²SCAN+rVV10's, with searches for lower electronic states, 5 runs (1 to 121 atoms): 16 to 160 s each on one H200.", "single points in our DFT code, with searches for lower electronic states, by r²SCAN+rVV10 (120 atoms): 909 s on 16 vCPUs (AMD EPYC).", "r²SCAN+rVV10 relaxation of the solid metal in our DFT code (1 atoms): 20 s on 8 vCPUs (AMD EPYC)."]}